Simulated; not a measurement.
{"formula": "InAs", "space_group": "F-43m", "property": "an insulator's quasiparticle gap, as photoemission measures it", "method": {"name": "a repeat of G₀W₀, starting from the crystal as relaxed in r²SCAN+rVV10", "program": "VASP 6.6.1", "settings": {"start": "r²SCAN"}, "as_run": ["G₀W₀ was repeated only on a coarser k-mesh and with the smaller bases, with no estimate of the repeat's own error. The corrections for finer meshes and for the largest basis are our DFT code's in both results, and are unchecked."], "by_quantity": ["band gap, least direct gap: G₀W₀ from r²SCAN"], "the_first_calculation_in_general": "One step of many-body perturbation theory corrects a starting functional's band edges for screened exchange and correlation. Excitons, phonons and spin–orbit coupling, which usually lower absorption edges, are left out. Started from r²SCAN it averaged 0.1 eV above 24 simple solids' measured gaps, and started from HSE06 0.3, scattering by 0.2. From r²SCAN, shallow filled d levels left gaps too narrow, by 1.4 eV in CuCl and 0.5 in ZnO, probably partly because our basis is incomplete. Our DFT code calculates the quasiparticle levels. Our own scripts extrapolate them in plane waves and k-points, interpolate the corrections onto the crystal's denser bands, and for heavy atoms may estimate spin–orbit coupling from its effect in r²SCAN."}, "notes": ["VASP repeated G₀W₀ from r²SCAN on the ground state's structure, with its own PAW files, on 125 k-points. VASP also repeated the runs that extrapolate the basis, up to a cutoff of 400 eV in the screening, on a coarse mesh. The corrections for finer meshes and higher cutoffs are our DFT code's."], "caution": "Some of these results are doubtful; see the notes after them.", "values": {"band_gap_by_G₀W₀_from_r²SCAN_in_eV": 0.39, "least_direct_gap_by_G₀W₀_from_r²SCAN_in_eV": 0.39, "excess_of_the_least_direct_gap_over_the_band_gap_by_G₀W₀_from_r²SCAN_in_eV": 0}, "structure": {"cell": {"a": 6.083}, "sites": [["In", "4a", 0, 0, 0], ["As", "4c", 0.25, 0.25, 0.25]], "relaxed_in": "r²SCAN+rVV10", "starting_structure": "a measured one from the Crystallography Open Database"}, "notes_on_the_results": {"notes": ["Band gap by G₀W₀: 0.39 eV with VASP's runs in place of those of our DFT code, against 0.34 from our DFT code alone.", "G₀W₀ was repeated only on a coarser k-mesh and with the smaller bases, with no estimate of the repeat's own error. The corrections for finer meshes and for the largest basis are our DFT code's in both results, and are unchecked."]}, "run_times": {"this_calculation": ["VASP, G₀W₀@r²SCAN quasiparticle energies with their ground state, 4 runs (2 atoms): from 86 s (4×4×4 k-mesh, 144 bands, 100 eV screening cutoff) to 40 min (4×4×4 k-mesh, 1,040 bands, 400 eV screening cutoff) on 16 vCPUs, summing to 49 min."]}}